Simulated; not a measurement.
{"formula": "SrNi4O8", "space_group": "R-3m", "property": "quasiparticle band gap", "method": {"name": "G₀W₀ from HSE06, without phonons or spin–orbit coupling, but for the values that name the coupling", "program": "VASP 6.6.1", "known_error": "In our tests on 15 magnetic insulators of 3d metals, G₀W₀ from HSE06 was within 0.45 eV of the measured gap, mostly an optical one, in five of divalent manganese, and 0.8 to 1.8 eV too wide in the others, but in one more, which r²SCAN leaves nearly without a gap, it was 1.1 eV too narrow."}, "notes": ["The d orbitals of Ni are filled as in the ground state, but neither HSE06 nor G₀W₀ has a U.", "Whether the gap is direct is judged in the zone of the magnetic cell, which is twice as large as the crystal's primitive cell and folds its bands.", "HSE06 can hold up moments and open a false gap in a compound that is really a metal, as many with one d electron or a mixed valence are.", "VASP gives the quasiparticle levels, in the ground state's magnetic order, and our own scripts extrapolate them in k-points and basis and interpolate them between k-points.", "The remaining notes are on the crystal's structure and ground state.", "r²SCAN+U can choose the wrong magnetic order, or give one to a crystal that really has none."], "caution": "Some of these results are doubtful; see the notes after them.", "values": {"band_gap_eV": 2.17, "gap_type": "direct, or nearly so", "least_direct_gap_eV": 2.17, "numerical_error_eV": 0.23, "band_gap_with_spin_orbit_eV": 2.17, "band_gap_in_HSE06_eV": 1.66, "quasiparticle_weight_at_valence_top": 0.71, "quasiparticle_weight_at_conduction_bottom": 0.71}, "structure": {"cell": {"a": 5.667, "c": 17.92}, "sites": [["Sr", "3a", 0, 0, 0], ["Ni", "3b", 0, 0, 0.5], ["Ni", "9d", 0.5, 0, 0.5], ["O", "6c", 0, 0, 0.2198], ["O", "18h", 0.1562, 0.8438, 0.1114]], "relaxed_in": "r²SCAN+U (U = 2.4 eV on Ni)", "starting_structure": "a calculated one from the Materials Project"}, "ground_state": {"method": "r²SCAN+U", "program": "our DFT code", "energy_above_hull_meV_per_atom": 38, "band_gap_eV": 0.52, "magnetic_order": "antiferromagnetic"}, "notes_on_the_results": {"notes": ["Other k-points, in another valley or along a flat band, lie so near an edge in energy that whether the gap is direct is too close to tell.", "By their charge within the atoms' spheres, the states at the top are 50% O p and 38% Ni d, and those at the bottom 56% Ni d and 24% O p. In these runs HSE06's own gap is 1.66 eV. The electrons' permittivity ε∞, in the RPA on HSE06's orbitals, is 4.0 on the finest mesh. The quasiparticles' weights Z are 0.71 at the top and 0.71 at the bottom.", "Convergence: meshes of 3 and 8 k-points, with the screening and the empty bands cut off at 100 eV, put the two edge states 2.19 eV apart. Extrapolating the mesh changes that by 0.00 eV, and extrapolating the basis by −0.01 eV. These steps are numerical, and only their sum is G₀W₀'s gap. The basis's effect was found by G₀W₀ from r²SCAN+U on a coarse mesh, in the chemical cell with parallel spins, with cutoffs of up to 340 eV, and carried to these states by a fit on their orbitals. The gap's numerical error is about ±0.23 eV, mostly from the basis.", "With spin–orbit coupling and the spins along c, the gap is 2.17 eV. The shifts are those of like states in self-consistent r²SCAN+U, at the edges' k-points and others near them in energy. That run has a U of 4 eV, starts from the collinear filling of the d orbitals, and tries no other.", "The remaining notes are on the crystal's structure and ground state.", "Learned potentials relaxed some other structures of this formula and put them higher, and DFT didn't calculate them, so one may still be lower."]}, "run_times": {"this_property": ["Our DFT code, r²SCAN+U single point with band energies (26 atoms, 200 k-points, bands at 1 k-point, spin-polarised): 24 s on 16 vCPUs (AMD EPYC)."]}}